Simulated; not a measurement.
{"formula": "MgZn2In", "space_group": "Amm2", "property": "optical response and colour of a metal", "method": {"name": "r²SCAN", "program": "dft", "known_error": "In our tests on 21 metals, its reflectance near 633 nm missed the measured one by 4 percentage points in the median, but by 19 to 28 in copper, TiN and AuAl₂, and in an earlier test by 38 in VN."}, "notes": ["The spectrum is that of independent particles, without local fields or spin–orbit coupling. The free electrons' damping isn't calculated, but taken as 0.1 eV. The transitions between bands are smeared by 0.1 eV, and their lifetimes, which would smooth peaks and dips, are left out.", "A reflectance is a flat surface's at normal incidence, and the colour is that of its mirror reflection in daylight. They and ε are means over polarisations. The film is free-standing and has that mean ε, and the sunlight is AM1.5G. The sphere is far smaller than the wavelength, and a value for a range is a mean over photon energy.", "The lowest plasmon is taken as the first energy at which ε₁ rises through zero with an ε₂ under 2, or under 5 if that zero is sharp. The strongest peak of energy loss can lie far higher. Over 8 eV ε₁ often grazes zero, so the plasmon can be many eV wide, and another zero could have counted. Its energy hasn't been tested against measurement."], "structure": {"cell": {"a": 4.256, "b": 3.504, "c": 10.16}, "sites": [["Mg", "2a", 0, 0, 0], ["Zn", "2a", 0, 0, 0.2747], ["Zn", "2b", 0.5, 0, 0.4117], ["In", "2b", 0.5, 0, 0.6824]], "relaxed_in": "r²SCAN", "starting_structure": "a calculated one from the Alexandria database"}, "values": {"unscreened_plasma_energy_of_free_electrons_eV": 8.15, "least_unscreened_plasma_energy_over_polarisations_eV": 6.62, "polarisation_of_plasmon_and_onset": "along b", "lowest_plasmon_eV": 11.59, "interband_onset_eV": null, "reflectance_percent": {"450 nm": 83, "550 nm": 82, "633 nm": 79, "650 nm": 79}, "permittivity_at_633_nm": {"ε1": -32, "ε2": 32}, "interband_ε2": {"0.5 eV": 49, "0.75 eV": 37, "1 eV": 47, "1.25 eV": 47, "1.5 eV": 64, "2 eV": 30, "3 eV": 8.7, "5 eV": 1.4}, "plasmonic_quality_−ε1/ε2_at_633_nm": 0.99, "colour_CIELAB": {"L*": 92, "a*": -1, "b*": -1, "C*": 2}, "sunlight_absorbed_by_an_opaque_piece_percent": 19, "daylight_through_a_10_nm_film_percent": 11, "width_of_hyperbolic_range_eV": 0.0, "absorption_of_a_small_sphere_in_water_um2_per_um3": {"400 to 700 nm": 5.8, "700 to 1350 nm": 2.0}, "mean_interband_ε2_from_800_to_2500_nm": 47}, "ground_state": {"method": "r²SCAN", "program": "dft", "energy_above_hull_meV_per_atom": 99, "magnetic_order": "none"}, "notes_on_the_results": {"notes": ["The free electrons' plasma energy is 8.15 eV (8.2 along a, 9.4 along b and 6.6 along c). The plasmon is given for light polarised along b, where the crystal conducts best. With the transitions between bands, the lowest plasmon lies at 11.59 eV, where that polarisation's ε₁ rises through zero and ε₂, with the free electrons' part, is 0.38.", "Up to 8 eV, the mean ε₂ of the transitions between bands has a local peak of 64 at 1.4 eV. For light polarised along b, the ε₂ of the transitions between bands is already over 1 at 0.3 eV, the lowest energy that is looked at, so no onset is given. A clear window, in which it stays under 1 just above the plasmon, is looked for only where the plasmon lies under 5 eV.", "At 633 nm, by axis, ε is −17 + 30i along a, −34 + 29i along b and −44 + 36i along c. Depending on the polarisation, it reflects 72% along a, 82% along b and 84% along c, a contrast of 12 points.", "The absorption of a small sphere of it in water has no strong, clear peak between 0.5 and 5 eV, but rises to 87 μm² per μm³ by 5 eV. The sphere's plasmon needs ε₁ near −3.5 and a small ε₂.", "From 0.78 eV to 1.42 eV, ε₁ is negative for one polarisation and positive for another. But to count as hyperbolic it has to be larger in size than ε₂ in both, and no such range is 0.05 eV wide. Within that stretch it comes nearest at 1.32 eV, where ε is −26 + 40i along a, −39 + 36i along b and 18 + 84i along c."]}, "run_times": {"this_property": ["r²SCAN single point with independent-particle optics (4 atoms, 756 k-points, 378-point k-mesh for the optics, 49 bands, k·p interpolation between the k-points): 60 s on 4 vCPUs (Intel Xeon)."]}}